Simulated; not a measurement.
{"formula": "Sc2Co", "space_group": "I4/mcm", "property": "relaxed structure and ground state", "method": {"name": "PBE", "program": "VASP 6.6.1", "in_general": "The crystal is relaxed with density functional theory in VASP, a plane-wave PAW code, using PBE, a GGA functional, with spin. DFT starts from a learned potential's guess (PET-MAD or PET-OMat) where that lies near the starting structure, and from the starting structure too where the guess goes far. A few collinear magnetic orders are tried wherever a moment survives, and the relaxation keeps the starting symmetry unless such an order lowers it. All this is at 0 K, for perfectly ordered crystals, without zero-point energy, spin–orbit coupling, a Hubbard U or long-range dispersion forces. VASP gives the energies, forces and stresses, and our own optimiser moves the atoms and the cell, with the stress corrected for the finite cutoff."}, "values": {"volume_Å3_per_atom": 18.63, "density_g_per_cm3": 4.42, "formation_energy_eV_per_atom": -0.258, "band_gap_eV": 0.0, "magnetic_order": "none"}, "structure": {"cell": {"a": 6.299, "c": 5.636}, "sites": [["Sc", "8h", 0.178, 0.678, 0], ["Co", "4a", 0, 0, 0.25]], "relaxed_in": "PBE", "starting_structure": "a measured one from the Crystallography Open Database", "before_relaxation": {"space_group": "I4/mcm", "cell": {"a": 6.377, "c": 5.618}, "sites": [["Sc", "8h", 0.1744, 0.6744, 0], ["Co", "4a", 0, 0, 0.25]]}}, "measured": ["Measured at an unlisted temperature: a = 6.377 Å and c = 5.618 Å (Havinga et al., Journal of the Less-Common Metals 27, 169, 1972; COD 1524513). The relaxed volume is 2.1% smaller. In the measured cell, the relaxed fractional coordinates put every atom within 0.04 Å of its measured place."], "notes_on_the_results": {"notes": ["Relaxed Sc₂Co: space group I4/mcm, 6 atoms in the primitive cell, 18.63 Å³ per atom, 4.42 g/cm³", "Neighbours: Sc has 4 Co at 2.71 Å and 11 Sc at 3.10 to 3.60 Å. Co has 8 Sc at 2.71 Å and 2 Co at 2.82 Å.", "Formation energy: −0.258 eV per atom, from hcp Sc (space group P6_3/mmc) and ferromagnetic hcp Co (space group P6_3/mmc).", "Magnetism: no moments. No lower state came from starting with parallel or opposed spins.", "Band gap (PBE): none, so it is a metal. The density of states at the Fermi level, averaged over about 0.1 eV, is 1.23 per eV per atom."]}, "run_times": {"this_calculation": ["VASP, PBE single point, 9 runs: from 32 s (6 atoms, 6×6×6 k-mesh, light settings) to 6.7 min (12 atoms, 108 k-points, spin-polarised, light settings) on 16 vCPUs, summing to 22 min.", "The learned potential PET-OMat, finite-difference Hessian to precondition DFT's relaxation (6 atoms): 8 s on 4 vCPUs (AMD EPYC).", "VASP, PBE relaxation (6 atoms, 192 k-points, 2 steps): 57 s on 16 vCPUs (Intel Xeon).", "VASP, PBE single point with band energies (6 atoms, 8×8×8 k-mesh, bands at 106 k-points): 2.1 min on 16 vCPUs (AMD EPYC).", "Together these used 6.6 vCPU-hours."]}}